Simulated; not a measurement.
{"material": "amorphous SiO₂/largely crystalline HfO₂ with an oxide layer of 75% V and 25% Ca", "family": "dipole layers between amorphous silica and largely crystalline hafnia", "design": {"dopant": "Ca", "codopant": "V", "share": 75}, "added_cations_1e14_per_cm2": {"Ca": 1.81, "V": 5.44}, "method": "Learned potentials made this structure. NEP89 quenched the two films, and PET-MAD relaxed them, and then, with every mass set to 25 u, melted the middle of the stack at 5000 K, held it at 3200 K for 4.5 ps, cooled it to 1400 K in 9 ps and then to 100 K, and relaxed it. r²SCAN at 500 eV (PAW, Γ point, dipole correction) then relaxed it for up to 12 steps, towards 0.12 eV/Å. Atoms tagged 0 stayed where the potentials put them, and those tagged 2 moved as one body. The undoped stacks' and crystalline oxides' values were calculated beforehand in the DFT code, with the same PAW files. A threshold shift is the vacuum step of a blank, which is the same stack with a layer of HfO₂, less this stack's.", "check_against_measurements": "This method missed its check: for six elements, differences between mean shifts were 0.32 V off, where 0.25 was allowed and predicting no change gives 0.44. That supports a large change's direction, and not its size. The other quantities are unchecked. No measured shift was compared for Ca. No measured shift was compared for V.", "limits": "There is no silicon channel, gate metal or fixed charge, and the layer was put at the interface by hand. The potentials have no explicit long-range electrostatics. PET-MAD's energies favour large dipoles more than r²SCAN's do, so it probably exaggerates differences between layers. The slab's free faces can set its gap. The melt's height is fixed by an assumed volume for each oxide, which the added thickness mostly repeats.", "note": "This is one small glass. Its step scatters from glass to glass by 0.6 to 1.2 V, depending on the layer, so only the mean of many is a prediction. A state's shares are as the DFT code divides it among the atoms, and another division would give other shares.", "zero_of_the_shifts": "The blank only adds HfO₂ to HfO₂, which should shift nothing, yet its vacuum step lies 0.26 ± 0.05 V from that of the stack with no layer, for an unknown cause. So the zero of these shifts is unsure by about that much, and those from the blank were mostly more negative than the measured ones.", "threshold_shift_of_all_cells_V": {"mean": -0.392, "standard_error": 0.072, "cells": 125, "mean_from_the_stack_with_no_layer": -0.116}, "r2SCAN": {"vacuum_step_hafnia_less_silica_eV": -0.836, "slab_gap_eV": 2.029, "highest_filled_state_shares": {"Si": 0.0, "O": 0.96, "Hf": 0.04, "Ca": 0.0, "V": 0.0}, "lowest_empty_state_shares": {"Si": 0.0, "O": 0.24, "Hf": 0.02, "Ca": 0.01, "V": 0.73}, "threshold_shift_V": -0.56, "largest_force_left_eV_per_angstrom": 0.095, "dopants": {"Ca": {"effective_coordination_number": 4.98, "oxygen_bond_angstrom": 2.357, "share_of_its_oxygens_on_Si": 0.0, "share_of_its_oxygens_on_Hf": 0.8}, "V": {"effective_coordination_number": 3.88, "oxygen_bond_angstrom": 1.728, "share_of_its_oxygens_on_Si": 0.18, "share_of_its_oxygens_on_Hf": 0.55}}, "Si_O_Si_bridges": 46, "oxygens_on_one_Si": 4, "O_O_bonds": 0}, "structure_from_the_learned_potentials": {"cell_angstrom": [10.5, 10.5, 30.0], "elements": "Si O O Si O O O O O O O O O O Si O O O O Si O Si O Si O O O Si O O Si O Si Si O O O O O Si O O Si Si Si Si Si O O O O O O Si Si O O O Si Si Si Si O O O O O O Si Si O O O O Hf O O Hf Hf O O Hf O O O O O Hf Hf O O Hf Hf O O Hf O O O O O Hf O O O Hf Hf Hf O O Hf O O O Hf O O O O O O O O Hf O Hf Hf Hf Hf O O O O O O O O Hf Hf Hf Hf O O O O Ca O Ca O O V O O O O O O V O V V O O O O O O V V", "tags": "1001111100110100100000001010110110011001000101000001100100111100111110012212212222211111122211212111212122211212122211221122112121112212122211111111111111111111111111111", "positions_angstrom": [[5.427, 4.962, 10.054], [6.033, 1.217, 6.492], [3.886, 8.082, 8.808], [2.884, 3.275, 11.224], [1.421, 0.463, 13.421], [0.262, 9.057, 11.966], [9.237, 0.288, 13.032], [6.758, 4.118, 10.464], [4.447, 2.524, 8.218], [1.002, 2.716, 5.455], [3.185, 2.176, 12.403], [7.803, 1.921, 11.405], [8.086, 0.843, 8.178], [1.436, 8.146, 9.91], [3.244, 1.565, 8.748], [6.092, 9.52, 8.024], [1.57, 4.135, 11.667], [9.304, 9.105, 8.226], [6.905, 5.936, 6.22], [1.547, 9.244, 6.059], [5.449, 5.414, 8.471], [9.769, 4.477, 8.688], [0.288, 3.91, 7.587], [2.596, 6.413, 6.182], [6.642, 0.011, 12.624], [10.462, 9.365, 5.78], [8.212, 10.045, 10.563], [6.982, 0.121, 7.194], [5.051, 5.85, 13.537], [4.117, 4.2, 10.693], [2.14, 1.703, 6.07], [9.26, 3.948, 11.778], [5.917, 6.62, 12.41], [4.805, 9.402, 8.995], [7.857, 9.764, 6.126], [8.928, 3.247, 9.329], [2.305, 10.4, 11.046], [8.753, 5.523, 7.997], [1.642, 5.239, 5.584], [2.74, 0.6, 12.462], [5.622, 3.816, 6.319], [9.032, 7.354, 6.163], [8.516, 5.862, 6.433], [8.034, 0.421, 11.938], [4.952, 2.414, 6.668], [0.12, 9.942, 13.318], [9.152, 8.893, 6.591], [4.192, 6.049, 6.162], [2.104, 0.169, 5.518], [2.278, 7.878, 5.477], [9.487, 4.816, 5.572], [2.574, 2.269, 10.009], [0.048, 0.108, 9.761], [5.515, 5.344, 6.835], [2.284, 7.912, 8.559], [5.222, 9.573, 10.556], [2.138, 6.531, 7.737], [2.01, 1.713, 7.706], [9.023, 10.366, 9.187], [0.988, 9.55, 10.611], [0.11, 4.853, 11.497], [8.145, 3.331, 10.752], [3.814, 0.082, 8.586], [1.738, 9.137, 7.662], [0.017, 5.253, 9.917], [0.918, 5.294, 18.598], [5.486, 6.358, 10.882], [4.054, 10.253, 12.908], [5.365, 9.641, 12.172], [0.465, 4.179, 5.997], [3.65, 2.209, 5.72], [5.695, 8.175, 12.765], [7.266, 10.094, 24.479], [2.018, 3.083, 24.496], [7.308, 8.177, 20.408], [2.018, 10.087, 24.484], [4.461, 6.58, 24.545], [1.772, 4.698, 16.765], [5.89, 3.083, 23.005], [9.705, 3.087, 24.542], [7.265, 3.09, 24.472], [0.645, 10.088, 23.012], [9.707, 6.59, 24.536], [0.856, 10.02, 20.963], [8.843, 0.601, 20.497], [8.855, 8.711, 19.295], [6.256, 2.977, 20.931], [10.036, 6.819, 18.934], [7.274, 4.797, 20.393], [2.018, 6.59, 24.495], [4.461, 3.078, 24.54], [0.647, 3.089, 23.021], [4.702, 6.509, 19.003], [1.015, 3.112, 20.917], [10.03, 4.838, 22.727], [7.99, 1.409, 17.13], [2.054, 8.335, 22.532], [0.85, 8.483, 18.935], [6.027, 4.965, 18.901], [3.488, 5.384, 17.944], [7.302, 8.337, 22.527], [1.331, 1.578, 16.982], [10.029, 8.339, 22.721], [8.497, 3.115, 19.917], [2.057, 4.84, 22.539], [8.56, 8.338, 24.109], [3.31, 1.33, 24.118], [10.258, 10.199, 19.303], [9.843, 0.725, 17.508], [7.304, 4.845, 22.523], [4.897, 10.054, 19.271], [4.461, 10.08, 24.543], [1.905, 7.79, 16.499], [9.707, 10.088, 24.535], [8.557, 1.338, 24.106], [7.301, 1.338, 22.521], [0.368, 3.198, 16.459], [0.76, 6.664, 20.834], [10.029, 1.341, 22.722], [4.774, 1.331, 22.721], [8.646, 7.428, 14.446], [7.348, 0.055, 16.079], [4.779, 4.834, 22.73], [3.31, 8.33, 24.118], [1.378, 1.131, 18.93], [1.967, 4.84, 20.37], [8.557, 4.838, 24.11], [2.194, 8.352, 20.426], [5.891, 10.084, 23.01], [3.407, 9.999, 20.636], [6.213, 9.915, 20.823], [3.518, 8.463, 18.543], [2.054, 1.343, 22.533], [4.778, 8.332, 22.727], [8.548, 6.37, 20.251], [7.267, 6.589, 24.488], [6.09, 8.145, 18.755], [0.648, 6.588, 23.018], [5.896, 6.584, 23.015], [3.313, 4.831, 24.123], [2.59, 1.628, 20.458], [7.19, 3.253, 16.734], [6.049, 6.557, 20.886], [2.375, 10.348, 16.337], [3.025, 5.284, 15.254], [4.689, 3.279, 18.19], [4.826, 10.0, 17.123], [6.77, 8.441, 16.268], [8.798, 5.391, 17.737], [8.516, 4.823, 14.838], [3.741, 6.61, 14.5], [10.339, 6.016, 12.613], [6.592, 6.052, 16.347], [9.762, 7.741, 17.03], [2.783, 2.91, 17.022], [3.399, 3.489, 20.166], [7.463, 6.115, 12.541], [3.444, 9.081, 16.762], [4.159, 1.336, 19.125], [7.597, 1.763, 20.398], [0.395, 7.625, 15.771], [0.456, 5.961, 15.473], [0.167, 9.046, 14.648], [6.898, 1.185, 18.839], [2.679, 7.28, 13.531], [4.355, 7.979, 15.643], [3.325, 6.58, 20.444], [7.771, 4.909, 16.49], [8.838, 6.048, 13.633]]}, "structure_after_r2SCAN": {"cell_angstrom": [10.5, 10.5, 30.0], "elements": "Si O O Si O O O O O O O O O O Si O O O O Si O Si O Si O O O Si O O Si O Si Si O O O O O Si O O Si Si Si Si Si O O O O O O Si Si O O O Si Si Si Si O O O O O O Si Si O O O O Hf O O Hf Hf O O Hf O O O O O Hf Hf O O Hf Hf O O Hf O O O O O Hf O O O Hf Hf Hf O O Hf O O O Hf O O O O O O O O Hf O Hf Hf Hf Hf O O O O O O O O Hf Hf Hf Hf O O O O Ca O Ca O O V O O O O O O V O V V O O O O O O V V", "tags": "1001111100110100100000001010110110011001000101000001100100111100111110012212212222211111122211212111212122211212122211221122112121112212122211111111111111111111111111111", "positions_angstrom": [[5.446, 5.014, 10.055], [6.033, 1.217, 6.492], [3.886, 8.082, 8.808], [2.914, 3.318, 11.205], [1.428, 0.586, 13.37], [0.276, 9.146, 11.954], [9.246, 0.41, 12.986], [6.779, 4.186, 10.478], [4.447, 2.524, 8.218], [1.002, 2.716, 5.455], [3.249, 2.217, 12.37], [7.77, 1.976, 11.389], [8.086, 0.843, 8.178], [1.452, 8.174, 9.918], [3.244, 1.565, 8.748], [6.092, 9.52, 8.024], [1.593, 4.156, 11.665], [9.304, 9.105, 8.226], [6.905, 5.936, 6.22], [1.547, 9.244, 6.059], [5.449, 5.414, 8.471], [9.769, 4.477, 8.688], [0.288, 3.91, 7.587], [2.596, 6.413, 6.182], [6.645, 0.05, 12.598], [10.462, 9.365, 5.78], [8.236, 10.091, 10.557], [6.982, 0.121, 7.194], [5.081, 5.854, 13.459], [4.137, 4.257, 10.689], [2.14, 1.703, 6.07], [9.29, 3.984, 11.77], [5.951, 6.667, 12.371], [4.805, 9.402, 8.995], [7.857, 9.764, 6.126], [8.928, 3.257, 9.337], [2.324, 10.453, 11.022], [8.753, 5.523, 7.997], [1.642, 5.239, 5.584], [2.766, 0.656, 12.436], [5.622, 3.816, 6.319], [9.032, 7.354, 6.163], [8.516, 5.862, 6.433], [8.027, 0.483, 11.911], [4.952, 2.414, 6.668], [0.125, 10.072, 13.271], [9.152, 8.893, 6.591], [4.192, 6.049, 6.162], [2.104, 0.169, 5.518], [2.278, 7.878, 5.477], [9.487, 4.816, 5.572], [2.591, 2.313, 9.995], [0.068, 0.139, 9.725], [5.515, 5.344, 6.835], [2.284, 7.912, 8.559], [5.228, 9.586, 10.55], [2.138, 6.531, 7.737], [2.01, 1.713, 7.706], [9.038, 10.381, 9.173], [1.01, 9.594, 10.59], [0.144, 4.879, 11.468], [8.153, 3.382, 10.759], [3.814, 0.082, 8.586], [1.738, 9.137, 7.662], [0.046, 5.253, 9.889], [0.888, 5.384, 18.433], [5.511, 6.434, 10.838], [4.061, 10.284, 12.892], [5.372, 9.67, 12.16], [0.465, 4.179, 5.997], [3.65, 2.209, 5.72], [5.714, 8.214, 12.77], [7.269, 10.215, 24.283], [2.021, 3.204, 24.3], [7.293, 8.287, 20.221], [2.022, 10.209, 24.288], [4.465, 6.701, 24.35], [1.702, 4.773, 16.61], [5.894, 3.204, 22.809], [9.709, 3.208, 24.346], [7.269, 3.212, 24.277], [0.649, 10.21, 22.817], [9.71, 6.711, 24.34], [0.877, 10.164, 20.768], [8.836, 0.716, 20.302], [8.875, 8.809, 19.18], [6.252, 3.091, 20.73], [10.043, 6.924, 18.822], [7.26, 4.901, 20.195], [2.021, 6.711, 24.299], [4.465, 3.199, 24.344], [0.651, 3.21, 22.826], [4.695, 6.624, 18.826], [1.023, 3.233, 20.71], [10.034, 4.959, 22.531], [7.994, 1.556, 16.952], [2.058, 8.457, 22.337], [0.862, 8.6, 18.764], [6.022, 5.084, 18.703], [3.444, 5.491, 17.824], [7.306, 8.458, 22.332], [1.3, 1.665, 16.79], [10.032, 8.46, 22.525], [8.468, 3.212, 19.683], [2.06, 4.962, 22.344], [8.564, 8.459, 23.914], [3.313, 1.452, 23.922], [10.261, 10.306, 19.12], [9.832, 0.821, 17.335], [7.307, 4.967, 22.328], [4.915, 10.205, 19.064], [4.464, 10.202, 24.347], [1.891, 7.94, 16.351], [9.71, 10.209, 24.34], [8.56, 1.459, 23.911], [7.304, 1.46, 22.325], [0.321, 3.288, 16.263], [0.76, 6.778, 20.646], [10.033, 1.462, 22.527], [4.778, 1.452, 22.525], [8.75, 7.531, 14.351], [7.36, 0.213, 15.898], [4.783, 4.955, 22.534], [3.313, 8.451, 23.922], [1.367, 1.238, 18.734], [2.002, 4.95, 20.173], [8.561, 4.959, 23.914], [2.21, 8.488, 20.245], [5.895, 10.205, 22.814], [3.433, 10.125, 20.445], [6.221, 10.043, 20.625], [3.514, 8.586, 18.373], [2.057, 1.464, 22.337], [4.781, 8.453, 22.532], [8.534, 6.47, 20.096], [7.271, 6.71, 24.293], [6.097, 8.255, 18.561], [0.652, 6.71, 22.822], [5.9, 6.705, 22.819], [3.316, 4.952, 23.927], [2.58, 1.735, 20.262], [7.13, 3.391, 16.582], [6.035, 6.664, 20.69], [2.408, 10.46, 16.206], [3.007, 5.34, 15.138], [4.67, 3.4, 17.973], [4.871, 10.043, 16.912], [6.704, 8.606, 16.131], [8.794, 5.484, 17.606], [8.545, 4.904, 14.724], [3.757, 6.648, 14.392], [10.388, 6.087, 12.528], [6.62, 6.21, 16.19], [9.752, 7.845, 16.92], [2.734, 3.012, 16.877], [3.422, 3.589, 19.998], [7.51, 6.211, 12.48], [3.436, 9.158, 16.611], [4.134, 1.452, 18.898], [7.582, 1.859, 20.203], [0.367, 7.744, 15.661], [0.451, 6.076, 15.351], [0.156, 9.223, 14.619], [6.874, 1.268, 18.636], [2.725, 7.342, 13.404], [4.344, 7.985, 15.54], [3.327, 6.711, 20.275], [7.757, 5.029, 16.364], [8.897, 6.137, 13.555]]}, "run_times": ["melt and quench of 2 cells with the learned potential PET-MAD, 64 runs (169 atoms): 3,159 to 12,857 s each on 4 vCPUs (AMD EPYC, Intel Xeon).", "r²SCAN relaxation, 128 runs (169 atoms): 112 to 1,063 s each on 16 vCPUs (AMD EPYC, Intel Xeon).", "HSE06 single point, 4 runs (169 atoms): 953 to 1,256 s each on 16 vCPUs (AMD EPYC, Intel Xeon)."]}